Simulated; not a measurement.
{"formula": "C24H26N4S2", "space_group": "P-1", "property": "spin–orbit splittings at the band edges", "method": {"name": "r²SCAN with spin–orbit coupling", "program": "dft", "known_error": "In our tests on 11 semiconductors with no atom heavier than tellurium, r²SCAN's split-off energies were typically 5% under the measured ones (in Carrier and Wei, arXiv:cond-mat/0403409), while its gaps are usually too narrow, and its spin splittings have had only one test against measurement (Sakano et al., arXiv:1205.3005)."}, "notes": ["The bands, and so the gap, were made self-consistent with spin–orbit coupling, with no atom moved.", "The crystal has an inversion, which with time reversal keeps every level twofold, so no band's spins are split.", "Coordinates of k are in the reciprocal axes of the conventional cell.", "The remaining notes are on the crystal's structure and ground state.", "In a crystal of molecules, the gap in r²SCAN+rVV10 was typically 35 to 45% narrower than by G₀W₀ in our tests."], "caution": "The crystal's structure or ground state is in some doubt; see the notes after the results.", "values": {"r²SCAN_gap_without_the_coupling_eV": 2.05, "r²SCAN_gap_with_the_coupling_eV": 2.05, "valence_top_at": "zone-boundary point k = (0, 0, 0.5)", "conduction_bottom_at": "zone-boundary point k = (0.5, 0.5, 0)", "valence_spin_splitting_meV": 0, "valence_spin_splitting_coefficient_α_eV_Å": 0, "conduction_spin_splitting_meV": 0, "conduction_spin_splitting_coefficient_α_eV_Å": 0}, "structure": {"cell": {"a": 5.228, "b": 8.713, "c": 11.677, "alpha": 92.86, "beta": 78.04, "gamma": 79.21}, "sites": [["C", "2i", 0.0247, 0.2263, 0.2377], ["C", "2i", 0.0785, 0.9509, 0.3375], ["C", "2i", 0.1244, 0.4682, 0.4596], ["C", "2i", 0.075, 0.1819, 0.9256], ["C", "2i", 0.1621, 0.9428, 0.6294], ["C", "2i", 0.1945, 0.7991, 0.6792], ["C", "2i", 0.2565, 0.1115, 0.2101], ["C", "2i", 0.2419, 0.3063, 0.9319], ["C", "2i", 0.3011, 0.3782, 0.8155], ["C", "2i", 0.4451, 0.4391, 0.2983], ["C", "2i", 0.4425, 0.6832, 0.644], ["C", "2i", 0.4483, 0.514, 0.8209], ["H", "2i", 0.0198, 0.3355, 0.1976], ["H", "2i", 0.1134, 0.7691, 0.098], ["H", "2i", 0.1039, 0.8385, 0.3747], ["H", "2i", 0.0288, 0.1308, 0.009], ["H", "2i", 0.1398, 0.3984, 1.0027], ["H", "2i", 0.1158, 0.4175, 0.7858], ["H", "2i", 0.1818, 0.0877, 0.8577], ["H", "2i", 0.3245, 0.9728, 0.5664], ["H", "2i", 0.3201, 0.6146, 0.8779], ["H", "2i", 0.4276, 0.1308, 0.1457], ["H", "2i", 0.3798, 0.5244, 0.14], ["H", "2i", 0.4314, 0.2539, 0.9537], ["H", "2i", 0.4236, 0.2857, 0.7494], ["N", "2i", 0.2043, 0.5228, 0.3584], ["N", "2i", 0.2878, 0.9759, 0.2586], ["S", "2i", 0.3443, 0.3097, 0.4897]], "relaxed_in": "r²SCAN+rVV10", "starting_structure": "a measured one from the Crystallography Open Database"}, "ground_state": {"method": "r²SCAN+rVV10", "program": "dft", "energy_above_hull_meV_per_atom": 170, "magnetic_order": "none"}, "notes_on_the_results": {"notes": ["Without the coupling, neither edge is a threefold level that lies clear of the other bands, so no split-off energy is given.", "The remaining notes are on the crystal's structure and ground state.", "The crystal's relaxation moved far from the starting structure.", "Its volume ends 9% smaller and its cell's b ends 6% shorter than in the measured structure from which it began. The calculation leaves out thermal and zero-point expansion."]}, "run_times": {"this_property": ["r²SCAN single point, 2 runs (56 atoms): 11 s (24 k-points) and 20 s (84 k-points) on 16 vCPUs (Intel Xeon).", "r²SCAN single point with band energies, 3 runs (56 atoms, 24 k-points): from 9 s (bands at 15 k-points) to 43 s (bands at 111 k-points) on 16 vCPUs (Intel Xeon), summing to 76 s.", "r²SCAN+SOC single point with band energies (56 atoms, 24 k-points, with a search for the band edges over many further k-points): 32 s on 16 vCPUs (Intel Xeon).", "Together these used 37 vCPU-minutes."]}}